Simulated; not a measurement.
{"formula": "C9H13N5O3", "space_group": "P-1", "property": "effective masses", "method": {"name": "r²SCAN+rVV10 without spin–orbit coupling or phonons, as the bare bands' conductivity masses, averaged over each edge's carriers at 300 K", "program": "The DFT code and BoltzTraP2 26.3.1"}, "notes": ["A carrier's mass is the harmonic mean over directions.", "The distance to the next band is the least at one k-point, among the states within 0.1 eV of the edge.", "A density-of-states mass gives the effective density of states at 300 K, and can lie under the conductivity mass where a band isn't parabolic.", "Coordinates of k are in the reciprocal axes of the conventional cell.", "The remaining notes are on the crystal's structure and ground state.", "In a crystal of molecules, the gap in r²SCAN+rVV10 was typically 35 to 45% narrower than by G₀W₀ in our tests."], "structure": {"cell": {"a": 7.31, "b": 8.296, "c": 8.886, "alpha": 89.92, "beta": 92.26, "gamma": 109.05}, "sites": [["C", "2i", 0.0868, 0.3304, 0.0219], ["C", "2i", 0.1047, 0.3597, 0.7572], ["C", "2i", 0.134, 0.3653, 0.2585], ["C", "2i", 0.1571, 0.8771, 0.1408], ["C", "2i", 0.2388, 0.4803, 0.045], ["C", "2i", 0.2465, 0.0029, 0.5428], ["C", "2i", 0.3335, 0.5836, 0.9256], ["C", "2i", 0.3411, 0.6011, 0.6492], ["C", "2i", 0.3618, 0.1172, 0.6671], ["H", "2i", 0.121, 0.3496, 0.3791], ["H", "2i", 0.1218, 0.9948, 0.129], ["H", "2i", 0.1069, 0.9199, 0.5779], ["H", "2i", 0.2175, 0.8715, 0.2534], ["H", "2i", 0.2047, 0.9605, 0.8257], ["H", "2i", 0.2257, 0.0809, 0.4492], ["H", "2i", 0.2281, 0.6287, 0.5808], ["H", "2i", 0.2615, 0.8723, 0.0582], ["H", "2i", 0.3276, 0.9225, 0.5032], ["H", "2i", 0.3659, 0.6038, 0.2574], ["H", "2i", 0.3934, 0.1426, 0.8957], ["H", "2i", 0.4023, 0.5224, 0.5831], ["H", "2i", 0.453, 0.7184, 0.6845], ["O", "2i", 0.0498, 0.3103, 0.6282], ["O", "2i", 0.4652, 0.722, 0.9375], ["O", "2i", 0.502, 0.7521, 0.3637], ["N", "2i", 0.0204, 0.2577, 0.1543], ["N", "2i", 0.0156, 0.2721, 0.881], ["N", "2i", 0.266, 0.4998, 0.1984], ["N", "2i", 0.2595, 0.5099, 0.7845], ["N", "2i", 0.3148, 0.0709, 0.8076]], "relaxed_in": "r²SCAN+rVV10", "starting_structure": "a measured one from the Crystallography Open Database"}, "values": {"electron_mass_mₑ": 8.8, "electron_masses_by_direction_mₑ": {"at 9° from a": 4.3, "at 6° from the normal to the ac plane": 16, "at 8° from the normal to the ab plane": 24}, "electron_density_of_states_mass_mₑ": 7.3, "effective_density_of_conduction_states_at_300_K_per_cm3": 5e+20, "conduction_bottom_at": "zone-boundary point k = (0.5, −0.5, 0)", "distance_to_the_next_conduction_band_eV": 0.26, "hole_mass_mₑ": 13, "hole_masses_by_direction_mₑ": {"at 6° from [101]": 8.0, "at 17° from [10−1]": 13, "at 2° from the normal to the ac plane": 34}, "hole_density_of_states_mass_mₑ": 9.8, "effective_density_of_valence_states_at_300_K_per_cm3": 7.7e+20, "valence_top_at": "zone-boundary point k = (0.5, 0, 0)", "distance_to_the_next_valence_band_eV": 0.02}, "ground_state": {"method": "r²SCAN+rVV10", "program": "dft", "energy_above_hull_meV_per_atom": 132, "magnetic_order": "none"}, "notes_on_the_results": {"notes": ["The remaining notes are on the crystal's structure and ground state.", "Its volume ends 5% smaller than in the measured structure from which it began. The calculation leaves out thermal and zero-point expansion."], "on_the_method": {"known_error": "We have no test on crystals of molecules or on bands as narrow as its electrons' and holes', whose masses depend strongly on the functional, and whose real carriers often hop as small polarons."}}, "run_times": {"this_property": ["r²SCAN+rVV10 single point with band energies, 5 runs (60 atoms, 24 k-points): from 6 s (bands at 7 k-points) to 39 s (bands at 320 k-points) on 16 vCPUs (AMD EPYC), summing to 2.2 min.", "BoltzTraP2, band interpolation and Boltzmann transport (60 atoms, 4 bands, 325 irreducible k-points): 5 s on 4 vCPUs (AMD EPYC).", "Together these used 35 vCPU-minutes."]}}